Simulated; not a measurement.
{"formula": "Ti4Ni2P3", "space_group": "Amm2", "property": "relaxed structure and formation energy", "method": {"name": "r²SCAN", "program": "dft", "known_error": "On compounds other than oxides and halides in our tests, it missed measured formation enthalpies by 0.06 eV per atom and volumes by 1.6% on average. Its competing phases and elements may have used any of our builds. Put on one zero, their energies agreed within 0.13 meV per atom in nine of ten, but about one magnetic run in fifty ended in another state."}, "notes": ["A learned potential took the relaxation's first steps, and DFT finished it. No distortion of lower symmetry was looked for, except any that an order of spins or orbitals brings, so the crystal may be unstable against one.", "The hull is built from a list of measured and predicted phases of these elements, in the same method. Most of those were relaxed by a learned potential and then loosely by DFT, which in a few left the potential's cell as it was.", "In our tests the cohesive energies of 22 transition metals missed by 0.4 eV per atom on average, and a compound carries its elements' errors in proportion.", "The states at the Fermi level are averaged over about 0.1 eV.", "A label such as Ti1 counts that element's sites, in the structure's order.", "The formation energy is relative to ω-Ti (lower in r²SCAN than its usual form), ferromagnetic fcc Ni and black P (measured enthalpies usually start from red P or else from white P, which lies higher).", "Our list of phases has no other structure of this formula, so none was compared."], "values": {"formation_energy_eV_per_atom": -1.128, "energy_above_hull_meV_per_atom": 15, "cohesive_energy_eV_per_atom": 5.37, "band_gap_eV": 0.0, "states_at_fermi_level_per_eV_per_atom": 0.55, "unenhanced_sommerfeld_coefficient_mJ_per_K2_per_mol_of_atoms": 1.29, "density_g_per_cm3": 5.67, "volume_Å3_per_atom": 13.08, "magnetic_order": "none", "dimensions_of_bonding": 3, "is_polar": true, "nearest_neighbours_Å": {"Ni–P": 2.3, "Ti–P": 2.42}, "neighbours": {"Ti1": "5 P (1 at 2.45 and 4 at 2.57 Å), 6 Ti (2 at 2.77, 2 at 3.26 and 2 at 3.27 Å) and 4 Ni at 2.85 Å", "Ti2": "4 P (2 at 2.42 and 2 at 2.46 Å), 2 Ni at 2.72 Å and 6 Ti (2 at 2.77 and 4 at 2.81 Å) [TiP₄ tetrahedron, angles 91 to 118°]", "Ti3": "5 P (2 at 2.54, 2 at 2.59 and 1 at 2.64 Å), 4 Ni (2 at 2.71 and 2 at 2.85 Å) and 6 Ti (2 at 2.81 and 4 at 3.26 to 3.30 Å)", "Ni": "4 P (2 at 2.30, 1 at 2.35 and 1 at 2.36 Å), 7 Ti (2 at 2.71, 1 at 2.72 and 4 at 2.85 Å) and 1 Ni at 2.74 Å [NiP₄ tetrahedron, angles 97 to 117°]", "P1": "4 Ni at 2.30 Å and 5 Ti (2 at 2.42, 1 at 2.45 and 2 at 2.64 Å) [PNi₄Ti₅ tricapped trigonal prism]", "P2": "2 Ni at 2.35 and 2.36 Å and 7 Ti at 2.46 to 2.59 Å"}, "lowest_mixture_of_other_formulas": [{"formula": "TiNiP", "space_group": "Pnma", "share_of_atoms": 0.59, "formation_energy_eV_per_atom": -1.131, "structure_is_from": "the Materials Project"}, {"formula": "Ti7P4", "space_group": "C2/m", "share_of_atoms": 0.376, "formation_energy_eV_per_atom": -1.225, "structure_is_from": "the Materials Project"}, {"formula": "TiNi3", "space_group": "P6_3/mmc", "share_of_atoms": 0.034, "formation_energy_eV_per_atom": -0.465, "structure_is_from": "the Materials Project"}], "energy_above_that_mixture_meV_per_atom": 15}, "structure": {"cell": {"a": 3.46, "b": 10.777, "c": 6.314}, "sites": [["Ti", "2a", 0, 0, 0], ["Ti", "2b", 0.5, 0, 0.3434], ["Ti", "4d", 0, 0.2047, 0.3811], ["Ni", "4e", 0.5, 0.1273, 0.7152], ["P", "2a", 0, 0, 0.6116], ["P", "4e", 0.5, 0.1694, 0.082]], "relaxed_in": "r²SCAN", "before_relaxation": {"source": "a calculated one, made by putting other elements into a structure from the Materials Project or the Crystallography Open Database and relaxing it with the learned potential PET-OMat", "space_group": "Amm2", "cell": {"a": 3.48, "b": 10.816, "c": 6.327}, "sites": [["Ti", "2a", 0, 0, 0], ["Ti", "2b", 0.5, 0, 0.3441], ["Ti", "4d", 0, 0.2042, 0.377], ["Ni", "4e", 0.5, 0.1279, 0.7146], ["P", "2a", 0, 0, 0.612], ["P", "4e", 0.5, 0.1693, 0.0798]]}}, "notes_on_the_results": {"notes": ["Through their 5 P, Ti1 and Ti3 each share edges with 8 Ti and 4 Ni, and corners with 12 Ti (Ti–P–Ti 113 to 138°) and 4 Ni. Through its 4 P, Ti2 shares edges with 6 Ti and 2 Ni, and corners with 8 Ti (Ti–P–Ti 91 to 137°) and 8 Ni. Through its 4 P, Ni shares edges with 7 Ti and 1 Ni, and corners with 10 Ti and 6 Ni (Ni–P–Ni 97 to 147°).", "No lower state came from starting with parallel or opposed spins."]}, "run_times": {"relaxation_and_ground_state": ["The learned potential PET-OMat, first guess at the structure, which DFT may not use (9 atoms): 9 s on 4 vCPUs (AMD EPYC).", "r²SCAN single point, 8 runs (9 atoms): from 12 s (300 k-points, light settings) to 30 s (768 k-points) on 4 vCPUs (AMD EPYC), summing to 2.6 min.", "r²SCAN single point, 4 runs (spin-polarised, light settings): from 13 s (9 atoms, 300 k-points) to 22 s (18 atoms, 144 k-points) on 16 vCPUs (AMD EPYC), summing to 67 s.", "r²SCAN relaxation (9 atoms, 324 k-points, 6 steps): 11 s on 16 vCPUs (AMD EPYC).", "r²SCAN single point with band energies (9 atoms, 384 k-points, bands at 304 k-points): 16 s on 16 vCPUs (AMD EPYC).", "Together these used 36 vCPU-minutes."]}}